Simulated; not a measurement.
{"formula": "Ba2Mg4In3Ga", "space_group": "P-4m2", "property": "plasma frequency and Fermi velocity", "method": {"name": "r²SCAN", "program": "The DFT code and BoltzTraP2 26.3.1", "known_error": "In our tests on 28 metals, its plasma frequencies missed the measured ones by 13% in the median and were mostly too high, most of all in the magnets Fe and FeSn, at 1.7 and 2.6 times the measured."}, "notes": ["BoltzTraP2 interpolated the bands from 1224 irreducible k-points. The sums over the Fermi surface are at 300 K, without spin–orbit coupling. The plasma frequency is Drude's, unscreened. All electrons are taken to have one mean free path λ, which isn't calculated. Correlations that make electrons heavier are left out."], "values": {"plasma_frequency_eV": 4.43, "rms_fermi_velocity_1e5_m_per_s": 6.21, "resistivity_times_mean_free_path_1e-16_ohm_m2": 16.2, "lowest_plasma_frequency_eV": 3.82, "highest_plasma_frequency_eV": 4.7, "resistivity_times_mean_free_path_along_best_axis_1e-16_ohm_m2": 14.4, "resistivity_times_mean_free_path_along_worst_axis_1e-16_ohm_m2": 21.8}, "structure": {"cell": {"a": 4.872, "c": 12.26}, "sites": [["Ba", "2g", 0, 0.5, 0.2561], ["Mg", "1a", 0, 0, 0], ["Mg", "1b", 0.5, 0.5, 0], ["Mg", "2g", 0, 0.5, 0.6258], ["In", "1c", 0.5, 0.5, 0.5], ["In", "2g", 0, 0.5, 0.8632], ["Ga", "1d", 0, 0, 0.5]], "relaxed_in": "r²SCAN", "starting_structure": "a calculated one from the Alexandria database"}, "ground_state": {"method": "r²SCAN", "program": "dft", "energy_above_hull_meV_per_atom": 67, "magnetic_order": "none"}, "notes_on_the_results": {"notes": ["The plasma frequency is 4.70 eV in the ab plane and 3.82 along c, with a root mean square of 4.43. On their own k-mesh, these sums have 0.57 states per eV and atom at the Fermi level.", "The resistivity times λ is 14.4 × 10⁻¹⁶ Ω m² in the ab plane and 21.8 along c, with a harmonic mean of 16.2."]}, "run_times": {"this_property": ["r²SCAN single point with band energies (10 atoms, 144 k-points, bands at 40 k-points): 25 s on 4 vCPUs (Intel Xeon).", "r²SCAN single point with band energies, 8 runs (10 atoms, 144 k-points): from 15 s (bands at 84 k-points) to 65 s (bands at 1,224 k-points) on 16 vCPUs (AMD EPYC), summing to 4.8 min.", "BoltzTraP2, band interpolation and Boltzmann transport, 5 runs (10 atoms, 6 bands): from 3 s (40 irreducible k-points) to 14 s (1,224 irreducible k-points) on 4 vCPUs (Intel Xeon), summing to 31 s.", "Together these used 81 vCPU-minutes."]}}